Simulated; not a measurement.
{"material": "Mo₀.₅W₀.₅S₂ on MoS₂", "family": "stacked monolayers of transition-metal dichalcogenides", "design": {"first": "MoS2", "second": "Mo0.5W0.5S2"}, "what": "The band offsets of one monolayer on another. The barrier for an electron is the second sheet's conduction edge less the first's, and for a hole the first's valence edge less the second's. Where a sheet's two faces are of different elements, the one named last faces the other sheet. A polar sheet's free structure may be given either way up. No sheet's stability was tested. Structures are Cartesian, in Å.", "method": "Each free sheet is relaxed in r²SCAN+rVV10 within its structure type, after a rough relaxation in PBEsol. Its band edges against the vacuum are HSE06's, with r²SCAN's shift by spin–orbit coupling. A slightly strained common cell, relaxed in r²SCAN+rVV10, adds the dipole that joining makes. It stands for a twisted or incommensurate stack, on which the spacing and binding depend. The sheets' mixing of states and screening of each other are left out, as are excitons, and an alloy is one ordered cell. All is in VASP, without spin polarisation.", "check_against_measurements": {"summary": "Five measured barriers for electrons, all between dichalcogenides of Mo, W or Pt, were missed by 0.07 eV on average, and the difference between two that share a sheet by 0.13 eV, against 0.29 for predicting no change. Three are differences of excitons' energies that neglect their binding, so are probably too small (Baranowski 2017, Catanzaro 2023, Zhao 2024), one is converted from a valence offset (Li 2021, with Goryca 2019's gaps), and the only one from tunnelling spectra was missed by 0.26 eV (Zhang 2025). No polar sheet, no sheet of Zr, Hf or Pd, and no gap or binding energy was checked.", "properties": {"barrier for electrons": {"bar": "missed, with only five measured junctions and four independent changes, where it asks for six of each (their error in a change was 0.13 eV, against 0.29 for predicting none)", "least_change_taken_as_resolved": "0.3 eV"}}, "failed": {"barrier for holes": "an error in a change of 1.12 eV, against a bar of 0.35 and 1.07 for predicting no change, mostly through three doubtful measurements among nine"}}, "caution": "Some of these results are doubtful; see the notes after them.", "first": {"name": "MoS2", "formula": "MoS2", "structure_type": "trigonal prisms, like MoS₂", "edges_against_the_facing_vacuum_eV": {"r2SCAN": {"valence": -6.111, "conduction": -4.344}, "HSE06": {"valence": -6.361, "conduction": -4.207}, "HSE06_with_spin_orbit_shift": {"valence": -6.286, "conduction": -4.212}}, "edges_in_this_cell's_zone": ["K", "K"], "gap_eV": 2.074, "least_direct_gap_eV": 2.074, "vacuum_rise_from_far_to_facing_side_eV": 0.0, "before_relaxing": {"symbols": ["S", "Mo", "S"], "cell": [[3.1571, 0.0, 0.0], [-1.57855, 2.734129, 0.0], [0.0, 0.0, 17.153204]], "positions": [[-0.0, 1.822753, 7.0], [0.0, 0.0, 8.576602], [-0.0, 1.822753, 10.153204]]}, "relaxed": {"symbols": ["S", "Mo", "S"], "cell": [[3.174149, 0.0, 0.0], [-1.587075, 2.748894, 0.0], [0.0, 0.0, 17.111484]], "positions": [[-0.0, 1.832596, 7.0], [-0.0, 0.0, 8.555742], [-0.0, 1.832596, 10.111484]]}}, "second": {"name": "Mo0.5W0.5S2", "formula": "MoWS4", "structure_type": "trigonal prisms, with the metals ordered in a 2×2 cell", "edges_against_the_facing_vacuum_eV": {"r2SCAN": {"valence": -6.015, "conduction": -4.175}, "HSE06": {"valence": -6.237, "conduction": -4.026}, "HSE06_with_spin_orbit_shift": {"valence": -6.098, "conduction": -4.047}}, "edges_in_this_cell's_zone": ["K", "K"], "gap_eV": 2.051, "least_direct_gap_eV": 2.051, "vacuum_rise_from_far_to_facing_side_eV": 0.0, "before_relaxing": {"symbols": ["S", "Mo", "S", "S", "Mo", "S", "S", "W", "S", "S", "W", "S"], "cell": [[6.3142, 0.0, 0.0], [-3.1571, 5.468258, 0.0], [0.0, 0.0, 17.153204]], "positions": [[-0.0, 1.822753, 7.0], [0.0, 0.0, 8.576602], [-0.0, 1.822753, 10.153204], [-1.57855, 4.556881, 7.0], [-1.57855, 2.734129, 8.576602], [-1.57855, 4.556881, 10.153204], [3.1571, 1.822753, 7.0], [3.1571, 0.0, 8.576602], [3.1571, 1.822753, 10.153204], [1.57855, 4.556881, 7.0], [1.57855, 2.734129, 8.576602], [1.57855, 4.556881, 10.153204]]}, "relaxed": {"symbols": ["S", "Mo", "S", "S", "Mo", "S", "S", "W", "S", "S", "W", "S"], "cell": [[6.349885, 0.000298, 0.0], [-3.174685, 5.498715, 0.0], [0.0, 0.0, 17.119215]], "positions": [[0.002468, 1.83433, 7.0], [0.004849, 0.0028, 8.559608], [0.002468, 1.83433, 10.119215], [-1.584874, 4.583688, 7.0], [-1.582493, 2.752157, 8.559608], [-1.584874, 4.583688, 10.119215], [3.172849, 1.831845, 7.001734], [-0.004997, 5.49583, 8.559608], [3.172849, 1.831845, 10.117481], [1.585507, 4.581203, 7.001734], [1.582345, 2.746472, 8.559608], [1.585507, 4.581203, 10.117481]]}}, "alignment": "type II, with electrons in MoS₂ and holes in Mo₀.₅W₀.₅S₂, 1.89 eV apart", "barriers_from_first_into_second_eV": {"electron": 0.162, "hole": -0.184}, "stack": {"principal_strains": [[-0.0193, -0.0193], [0.0205, 0.0205]], "spacing_A": 3.4, "rigid_binding_meV_per_A2": 17.79, "rise_of_second_sheet_by_the_dipole_eV": -0.003, "before_relaxing": {"symbols": ["S", "Mo", "S", "S", "Mo", "S", "S", "Mo", "S", "S", "Mo", "S", "S", "Mo", "S", "S", "Mo", "S", "S", "Mo", "S", "S", "Mo", "S", "S", "Mo", "S", "S", "Mo", "S", "S", "Mo", "S", "S", "Mo", "S", "S", "Mo", "S", "S", "Mo", "S", "S", "Mo", "S", "S", "W", "S", "S", "W", "S", "S", "Mo", "S", "S", "Mo", "S", "S", "W", "S", "S", "W", "S", "S", "Mo", "S", "S", "Mo", "S", "S", "W", "S", "S", "W", "S"], "cell": [[11.223367, 0.0, 0.0], [-5.611247, 9.719973, 0.0], [0.0, 0.0, 23.632699]], "positions": [[-1.294657, 7.726132, 7.0], [-2.589604, 8.972283, 8.555742], [-1.294657, 7.726132, 10.111484], [1.726985, 6.978442, 7.0], [0.432038, 8.224592, 8.555742], [1.726985, 6.978442, 10.111484], [4.748628, 6.230752, 7.0], [3.45368, 7.476902, 8.555742], [4.748628, 6.230752, 10.111484], [7.77027, 5.483061, 7.0], [6.475322, 6.729212, 8.555742], [7.77027, 5.483061, 10.111484], [-0.431455, 4.735371, 7.0], [-1.726403, 5.981522, 8.555742], [-0.431455, 4.735371, 10.111484], [2.590187, 3.987681, 7.0], [1.295239, 5.233832, 8.555742], [2.590187, 3.987681, 10.111484], [5.611829, 3.239991, 7.0], [4.316881, 4.486141, 8.555742], [5.611829, 3.239991, 10.111484], [8.633471, 2.4923, 7.0], [7.338524, 3.738451, 8.555742], [8.633471, 2.4923, 10.111484], [0.431746, 1.74461, 7.0], [-0.863201, 2.990761, 8.555742], [0.431746, 1.74461, 10.111484], [3.453388, 0.99692, 7.0], [2.158441, 2.243071, 8.555742], [3.453388, 0.99692, 10.111484], [6.475031, 0.24923, 7.0], [5.180083, 1.49538, 8.555742], [6.475031, 0.24923, 10.111484], [3.885426, 9.221512, 7.0], [8.201725, 0.74769, 8.555742], [3.885426, 9.221512, 10.111484], [-4.316299, 8.473822, 7.0], [0.0, 0.0, 8.555742], [-4.316299, 8.473822, 10.111484], [1.244096, 5.027556, 16.632699], [0.307435, 6.645033, 15.073091], [1.244096, 5.027556, 13.513484], [4.049864, 3.407559, 16.632699], [3.113203, 5.025038, 15.073091], [4.049864, 3.407559, 13.513484], [-1.559132, 3.412215, 16.630965], [3.11901, 1.795358, 15.073091], [-1.559132, 3.412215, 13.515218], [1.246637, 1.792219, 16.630965], [0.313242, 3.415354, 15.073091], [1.246637, 1.792219, 13.515218], [6.855634, 1.787565, 16.632699], [5.918973, 3.405042, 15.073091], [6.855634, 1.787565, 13.513484], [4.050156, 9.887541, 16.632699], [8.724741, 1.785047, 15.073091], [4.050156, 9.887541, 13.513484], [4.052406, 0.172224, 16.630965], [3.119302, 8.27534, 15.073091], [4.052406, 0.172224, 13.515218], [1.246928, 8.272201, 16.630965], [5.92478, 0.175363, 15.073091], [1.246928, 8.272201, 13.515218], [6.855925, 8.267546, 16.632699], [5.919264, 9.885024, 15.073091], [6.855925, 8.267546, 13.513484], [-1.561674, 6.64755, 16.632699], [-2.498335, 8.265029, 15.073091], [-1.561674, 6.64755, 13.513484], [4.052698, 6.652206, 16.630965], [-2.492528, 5.035349, 15.073091], [4.052698, 6.652206, 13.515218], [6.858466, 5.03221, 16.630965], [5.925071, 6.655345, 15.073091], [6.858466, 5.03221, 13.515218]]}, "relaxed": {"symbols": ["S", "Mo", "S", "S", "Mo", "S", "S", "Mo", "S", "S", "Mo", "S", "S", "Mo", "S", "S", "Mo", "S", "S", "Mo", "S", "S", "Mo", "S", "S", "Mo", "S", "S", "Mo", "S", "S", "Mo", "S", "S", "Mo", "S", "S", "Mo", "S", "S", "Mo", "S", "S", "Mo", "S", "S", "W", "S", "S", "W", "S", "S", "Mo", "S", "S", "Mo", "S", "S", "W", "S", "S", "W", "S", "S", "Mo", "S", "S", "Mo", "S", "S", "W", "S", "S", "W", "S"], "cell": [[11.223367, 0.0, 0.0], [-5.611247, 9.719973, 0.0], [0.0, 0.0, 23.632026]], "positions": [[-1.29438, 7.725259, 7.000709], [-2.588881, 8.973298, 8.575761], [-1.293234, 7.728965, 10.153486], [1.726008, 6.978617, 7.000879], [0.43258, 8.224638, 8.577715], [1.72753, 6.975704, 10.155554], [4.748749, 6.23052, 7.000913], [3.453557, 7.475338, 8.57613], [4.75111, 6.228927, 10.151056], [7.770288, 5.483013, 7.001124], [6.476166, 6.728801, 8.575601], [7.773474, 5.485014, 10.153193], [-0.430884, 4.736054, 7.000982], [-1.725636, 5.982196, 8.57722], [-0.432052, 4.736309, 10.15666], [2.590113, 3.987576, 7.001408], [1.29501, 5.233423, 8.577758], [2.588794, 3.987628, 10.156136], [5.611812, 3.239858, 7.00053], [4.317085, 4.485088, 8.57803], [5.612777, 3.240247, 10.157127], [8.633183, 2.492175, 7.001382], [7.33855, 3.738396, 8.5785], [8.632846, 2.491096, 10.155734], [0.430793, 1.743839, 7.000466], [-0.864407, 2.991325, 8.577082], [0.428609, 1.744462, 10.150805], [3.45337, 0.997001, 7.001139], [2.157498, 2.243613, 8.577007], [3.451088, 0.999612, 10.153251], [6.474972, 0.249181, 7.001467], [5.180197, 1.495776, 8.578717], [6.474361, 0.248271, 10.15668], [3.886279, 9.221097, 7.000382], [8.200992, 0.747263, 8.577568], [3.884063, 9.218309, 10.149836], [-4.316547, 8.474797, 7.0], [-0.000901, 3.7e-05, 8.575069], [-4.316474, 8.474797, 10.146198], [1.242837, 5.025923, 16.631054], [0.306765, 6.643528, 15.090907], [1.243331, 5.026376, 13.549121], [4.048501, 3.405944, 16.631189], [3.111907, 5.023571, 15.091397], [4.049397, 3.405411, 13.550112], [-1.55758, 3.414341, 16.628097], [3.120924, 1.796407, 15.091839], [-1.557287, 3.414249, 13.552763], [1.248026, 1.794143, 16.628451], [0.314614, 3.41718, 15.090894], [1.251906, 1.79434, 13.556449], [6.854496, 1.785966, 16.631172], [5.917805, 3.403405, 15.092153], [6.854523, 1.786704, 13.549564], [9.660342, 0.16596, 16.631662], [8.72392, 1.784695, 15.092193], [9.660786, 0.169766, 13.555339], [4.053812, 0.17405, 16.628323], [3.119754, 8.277452, 15.091786], [4.055601, 0.171655, 13.554881], [1.248523, 8.274083, 16.628087], [5.926226, 0.176737, 15.091594], [1.247013, 8.275553, 13.552791], [-4.36876, 8.265995, 16.632026], [0.306717, 0.164244, 15.093013], [-4.368642, 8.264101, 13.558478], [-1.562955, 6.646015, 16.631353], [-2.498446, 8.262901, 15.092541], [-1.563443, 6.642341, 13.55166], [4.054146, 6.654234, 16.628473], [-2.491849, 5.036246, 15.091263], [4.050571, 6.655896, 13.556253], [6.859874, 5.034381, 16.628348], [5.925236, 6.65599, 15.092504], [6.856577, 5.031767, 13.554785]]}}, "notes_on_the_results": {"warnings": ["One barrier is too near zero for this method to settle the type of alignment."]}, "run_times": ["r²SCAN+rVV10 relaxation of a free sheet in VASP, on 10×10 k-points (3 atoms): 214 s on 16 vCPUs (AMD EPYC).", "r²SCAN and HSE06 bands of a free sheet in VASP, on 18×18 k-points (3 atoms): 207 s on 16 vCPUs (AMD EPYC).", "r²SCAN bands of a free sheet with spin–orbit coupling in VASP, on 36×36 k-points (3 atoms): 238 s on 16 vCPUs (AMD EPYC).", "r²SCAN+rVV10 relaxation of a free sheet in VASP, on 5×5 k-points (12 atoms): 887 s on 16 vCPUs (AMD EPYC).", "r²SCAN and HSE06 bands of a free sheet in VASP, on 6×6 k-points (12 atoms): 373 s on 60 vCPUs (Intel Xeon).", "r²SCAN bands of a free sheet with spin–orbit coupling in VASP, on 6×6 k-points (12 atoms): 262 s on 60 vCPUs (Intel Xeon).", "r²SCAN+rVV10 search for the stack's spacing in VASP, on 2×2 k-points (75 atoms): 795 s on 16 vCPUs (AMD EPYC).", "r²SCAN+rVV10 relaxation of the stack in VASP, on 2×2 k-points (75 atoms): 2,893 s on 16 vCPUs (AMD EPYC).", "r²SCAN+rVV10 energy and dipole of the stack in VASP, on 2×2 k-points (75 atoms): 1,278 s on 16 vCPUs (AMD EPYC).", "r²SCAN+rVV10 energy and dipole of the stack's lower sheet in VASP, on 2×2 k-points (39 atoms): 1,140 s on 16 vCPUs (AMD EPYC).", "r²SCAN+rVV10 energy and dipole of the stack's upper sheet in VASP, on 2×2 k-points (36 atoms): 590 s on 16 vCPUs (Intel Xeon)."]}